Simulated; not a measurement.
{"formula": "Y4GaSiN", "space_group": "Cmcm", "property": "orbital make-up of the electronic states", "method": {"name": "r²SCAN, with Löwdin's projections of the states", "program": "our DFT code", "known_error": "In our tests on 61 crystals, our DFT code and VASP agreed within 0.05 eV on a centre and 1 point on a share nine times in ten, but another choice of orbitals often changes a share by 10 to 60% of itself, and typically moves a centre by 0.1 eV, or by 0.3 for an early metal's d and 0.7 for a metal's p."}, "notes": ["Our DFT code projects the states on free atoms' orbitals, made orthogonal by Löwdin's method, and our own script averages over energy, so counts and shares are approximate.", "A shell's centre is the mean energy of the middle 80% of its filled states, over all its element's atoms, and its marks are the means around their 10% and 90% points. Its count includes its share of the bonds, so a formally empty shell has one too.", "What a shell has below the lowest energy that is counted, as in the 2s bands of N, O and F, is left out, so its count can be short.", "Energies are from the Fermi level, and states are counted down to −12 eV, or −17 for Ga 4s. A shell may have gaps between its marks, so its centre is a mean and needn't be a level. Weight in a distant band can pull a mark far out, and the centre too.", "Densities of states are of both spins, and are converged to about 5%, except beside narrow peaks and in dips. Those at the Fermi level are averaged over about 0.1 eV, so beside a steep edge they take in its tail.", "The rest of the states lies in shells that aren't named, such as most elements' outer s, or in no orbital, as between the atoms. Most metals' empty p shells aren't projected on, so their neighbours' counts and shares take in part of that weight.", "The d shell of Y is wide enough to take in part of the neighbours' states, so its weight in the filled states and at the Fermi level can be too high."], "caution": "The crystal's structure or ground state is in some doubt; see the notes after the results.", "values": {"filled_shells": {"Y 4d": {"electrons_per_atom": 1.8, "centre_eV": -2.47, "lower_mark_eV": -5.8, "upper_mark_eV": -0.8}, "Ga 4s": {"electrons_per_atom": 1.2, "centre_eV": -6.21, "lower_mark_eV": -6.5, "upper_mark_eV": -4.7}, "Ga 4p": {"electrons_per_atom": 2.7, "centre_eV": -1.42, "lower_mark_eV": -2.9, "upper_mark_eV": -0.6}, "Si 3p": {"electrons_per_atom": 3.3, "centre_eV": -2.13, "lower_mark_eV": -3.2, "upper_mark_eV": -1.2}, "N 2p": {"electrons_per_atom": 4.1, "centre_eV": -3.93, "lower_mark_eV": -4.9, "upper_mark_eV": -2.6}}, "states_at_the_fermi_level_per_eV_per_atom": 0.12, "mean_states_per_eV_per_atom_in_ranges_from_the_fermi_level": {"−1.5 to 0 eV": 0.5, "−0.3 to 0 eV": 0.11, "0 to 0.3 eV": 0.38, "0 to 1.5 eV": 0.64}, "shares_at_the_fermi_level_percent": {"Y 4d": 74, "Ga 4p": 14, "Si 3p": 4, "N 2p": 1, "Ga 4s": 1, "the rest": 6}, "states_at_the_fermi_level_per_eV_per_atom_of_its_element": {"Y 4d": 0.16, "Ga 4s": 0.005, "Ga 4p": 0.12, "Si 3p": 0.037, "N 2p": 0.012}}, "structure": {"cell": {"a": 6.485, "b": 15.331, "c": 6.483}, "sites": [["Y", "4c", 0, 0.0809, 0.25], ["Y", "4c", 0, 0.4195, 0.25], ["Y", "8d", 0.25, 0.25, 0], ["Ga", "4c", 0, 0.6132, 0.25], ["Si", "4c", 0, 0.8866, 0.25], ["N", "4c", 0, 0.2484, 0.25]], "relaxed_in": "r²SCAN", "starting_structure": "a calculated one from the Alexandria database"}, "ground_state": {"method": "r²SCAN", "program": "our DFT code", "energy_above_hull_meV_per_atom": 78, "magnetic_order": "none"}, "notes_on_the_results": {"notes": ["Within 1.5 eV of the Fermi level the density of states, per eV and atom and averaged over about 0.1 eV, is highest (1.16) at −1.45 eV. It stays above half of that from −1.68 to −1.02 eV, which reaches beyond those 1.5 eV. Within 1.5 eV of the Fermi level it is lowest (0.089) at −0.10 eV.", "The remaining notes are on the crystal's structure and ground state.", "The ground state's bands, in r²SCAN, touch or overlap only slightly, and that functional can close a real gap."]}, "run_times": {"this_property": ["Our DFT code, r²SCAN single point with density of states (14 atoms, 6×6×6 k-mesh, 1,210-point k-mesh for the density of states): 62 s on 16 vCPUs (Intel Xeon)."]}}